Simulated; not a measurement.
{"formula": "LiCdP", "space_group": "F-43m", "property": "relaxed structure and ground state", "method": {"name": "vdW-DF-cx", "program": "VASP 6.6.1", "in_general": "The crystal is relaxed with density functional theory in VASP, a plane-wave PAW code, using vdW-DF-cx, a nonlocal van der Waals functional, with spin. DFT starts from a learned potential's guess (PET-MAD or PET-OMat) where that lies near the starting structure, and from the starting structure too where the guess goes far. A few collinear magnetic orders are tried wherever a moment survives, and the relaxation keeps the starting symmetry unless such an order lowers it. All this is at 0 K, for perfectly ordered crystals, without zero-point energy, spin–orbit coupling or a Hubbard U. VASP gives the energies, forces and stresses, and our own optimiser moves the atoms and the cell, with the stress corrected for the finite cutoff."}, "values": {"volume_Å3_per_atom": 18.65, "density_g_per_cm3": 4.46, "formation_energy_eV_per_atom": -0.458, "band_gap_eV": 0.62, "least_direct_gap_eV": 0.62, "magnetic_order": "none"}, "structure": {"cell": {"a": 6.072}, "sites": [["Li", "4a", 0, 0, 0], ["Cd", "4b", 0.5, 0.5, 0.5], ["P", "4c", 0.25, 0.25, 0.25]], "relaxed_in": "vdW-DF-cx", "starting_structure": "a calculated one from the Open Quantum Materials Database", "before_relaxation": {"space_group": "F-43m", "cell": {"a": 6.094}, "sites": [["Li", "4a", 0, 0, 0], ["Cd", "4b", 0.5, 0.5, 0.5], ["P", "4c", 0.25, 0.25, 0.25]]}}, "notes_on_the_results": {"notes": ["Relaxed LiCdP: space group F-43m, 3 atoms in the primitive cell, 18.65 Å³ per atom, 4.46 g/cm³", "Neighbours: Li has 4 P at 2.63 Å and 6 Cd at 3.04 Å [LiP₄ tetrahedron]. Cd has 4 P at 2.63 Å and 6 Li at 3.04 Å [CdP₄ tetrahedron]. P has 4 Cd at 2.63 Å and 4 Li at 2.63 Å [PCd₄Li₄ cube].", "Formation energy: −0.458 eV per atom, from bcc Li (space group Im-3m), hcp Cd (space group P6_3/mmc) and black P (space group Cmce; measured enthalpies usually start from red P or else from white P, which lies higher).", "Magnetism: no moments survive from a start with parallel spins.", "Band gap (vdW-DF-cx): 0.62 eV, direct, at Γ."]}, "run_times": {"this_calculation": ["The learned potential PET-MAD, first guess at the structure, which DFT may not use (3 atoms): 7 s on 4 vCPUs (AMD EPYC).", "VASP, vdW-DF-cx single point, 3 runs (3 atoms): from 13 s (8×8×8 k-mesh) to 19 s (5×5×5 k-mesh, spin-polarised, light settings) on 16 vCPUs, summing to 46 s.", "The learned potential PET-OMat, finite-difference Hessian to precondition DFT's relaxation (3 atoms): 13 s on 4 vCPUs (Intel Xeon).", "VASP, vdW-DF-cx relaxation (3 atoms, 6×6×6 k-mesh, 2 steps): 23 s on 16 vCPUs (AMD EPYC).", "VASP, vdW-DF-cx single point with band energies (3 atoms, 7×7×7 k-mesh, bands at 91 k-points): 24 s on 16 vCPUs (Intel Xeon).", "Together these used 26 vCPU-minutes."]}}